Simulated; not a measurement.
{"formula": "K3Ce2HoS6", "space_group": "C2/m", "property": "relaxed structure and formation energy", "method": {"name": "r²SCAN+rVV10", "program": "our DFT code", "known_error": "On compounds with a large volume per atom in our tests, it missed measured formation enthalpies by 0.06 eV per atom and volumes by 1.7% on average. Its competing phases and elements may have used any of our builds. Put on one zero, their energies agreed within 0.13 meV per atom in nine of ten, but about one magnetic run in fifty ended in another state."}, "notes": ["A learned potential took the relaxation's first steps, and DFT finished it. No distortion of lower symmetry was looked for, except any that an order of spins or orbitals brings, so the crystal may be unstable against one.", "The hull is built from a list of measured and predicted phases of these elements, in the same method. Most of those were relaxed by a learned potential and then loosely by DFT, which in a few left the potential's cell as it was.", "A label such as K1 counts that element's sites, in the structure's order.", "The formation energy is relative to bcc K, fcc Ce, hcp Ho (taken without spin, though weak 5d moments would lower that metal by about 20 meV per atom in r²SCAN with 4f frozen) and orthorhombic S₈.", "Our list of phases has no other structure of this formula, so none was compared.", "Ho is calculated as trivalent, with its 4f electrons held in the core, so their moment and levels are left out. Its PAW file is pslibrary's, regenerated with an added f projector that was set by agreement with VASP.", "Holding 4f in the core leaves false steps in formation energy from one lanthanide to the next. The energy above the hull mostly cancels these steps. r²SCAN leaves the 4f electron of trivalent Ce at the Fermi level, which can make an insulator a metal. A partly filled 4f shell has several states in r²SCAN, and a calculation can end in one that is up to 0.1 eV per atom above the lowest. A frozen 4f shell overstates the lanthanides' contraction. In our r²SCAN tests against measured cells, insulators' volumes were typically 2% too large with Pr or Nd and 1 to 2% too small with Dy to Tm, against 0.5% too large with Y, La or Lu.", "Its gap is called direct or indirect in the zone of the magnetic cell, which is twice as large as the crystal's primitive cell and folds its bands.", "r²SCAN+rVV10 can choose the wrong magnetic order, or give one to a crystal that really has none.", "The moment on Ce is the spin alone, without the orbital moment, which opposes the spin and is usually larger."], "caution": "Some of these results are doubtful; see the notes after them.", "values": {"formation_energy_eV_per_atom": -2.159, "energy_above_hull_meV_per_atom": 6, "band_gap_eV": 0.87, "gap_is_direct": true, "least_direct_gap_eV": 0.87, "density_g_per_cm3": 3.87, "volume_Å3_per_atom": 27.01, "magnetic_order_without_the_4f_moments_of_Ho": "antiferromagnetic", "kind_of_order_is_decided_in_this_method": false, "net_moment_without_the_4f_moments_of_Ho_μB_per_formula_unit": 0.0, "dimensions_of_bonding": 3, "is_polar": false, "nearest_neighbours_Å": {"Ho–S": 2.76, "Ce–S": 2.86, "K–S": 3.17}, "neighbours": {"K1": "6 S (4 at 3.17 and 2 at 3.26 Å) [KS₆ octahedron, angles 78 to 102°]", "K2": "6 S (2 at 3.17, 2 at 3.18 and 2 at 3.25 Å) [KS₆ octahedron, angles 78 to 100°]", "Ce": "6 S at 2.86 Å [CeS₆ octahedron, angles 83 to 95°]", "Ho": "6 S at 2.76 Å [HoS₆ octahedron, angles 87 to 93°]", "S1": "1 Ho at 2.76 Å, 2 Ce at 2.86 Å and 3 K (2 at 3.18 and 1 at 3.26 Å)", "S2": "1 Ho at 2.76 Å, 2 Ce at 2.86 Å and 3 K (2 at 3.17 and 1 at 3.25 Å)"}, "lowest_mixture_of_other_formulas": [{"formula": "KCeS2", "space_group": "R-3m", "share_of_atoms": 0.667, "formation_energy_eV_per_atom": -2.144, "structure_is_from": "the Materials Project"}, {"formula": "KHoS2", "space_group": "R-3m", "share_of_atoms": 0.333, "formation_energy_eV_per_atom": -2.208, "structure_is_from": "the Materials Project"}], "energy_above_that_mixture_meV_per_atom": 6}, "structure": {"cell": {"a": 7.179, "b": 12.435, "c": 7.645, "beta": 108.26}, "sites": [["K", "2a", 0, 0, 0], ["K", "4g", 0, 0.3321, 0], ["Ce", "4h", 0, 0.1665, 0.5], ["Ho", "2d", 0, 0.5, 0.5], ["S", "4i", 0.2472, 0, 0.7076], ["S", "8j", 0.2303, 0.3389, 0.7076]], "relaxed_in": "r²SCAN+rVV10", "before_relaxation": {"source": "a calculated one from the Alexandria database", "space_group": "C2/m", "cell": {"a": 7.204, "b": 12.478, "c": 7.741, "beta": 108.09}, "sites": [["K", "2a", 0, 0, 0], ["K", "4g", 0, 0.3329, 0], ["Ce", "4h", 0, 0.1666, 0.5], ["Ho", "2d", 0, 0.5, 0.5], ["S", "4i", 0.2439, 0, 0.7041], ["S", "8j", 0.2303, 0.3378, 0.7043]]}}, "notes_on_the_results": {"notes": ["Through its 6 S, Ce shares edges with 3 Ce and 3 Ho. Through its 6 S, Ho shares edges with 6 Ce. That count leaves out K.", "The magnetic order is undecided, since the lowest states are too close to rank with confidence.", "The gap depends on the order: in r²SCAN+rVV10 and on the same k-points, another state, with a net moment of 2.0 μB per formula unit, has a gap that is 0.11 eV narrower.", "Beside the open 4f shell of trivalent Ce, the gap in r²SCAN+rVV10 usually opens at the 4f levels, and one of this size was typically a third of HSE06's in our tests."]}, "run_times": {"relaxation_and_ground_state": ["The learned potential PET-OMat, first guess at the structure, which DFT may not use (12 atoms): 9 s on 4 vCPUs (AMD EPYC).", "Our DFT code, r²SCAN+rVV10 single point, 4 runs (12 atoms, spin-polarised): from 63 s (40 k-points, light settings) to 1.8 min (30 k-points) on 4 vCPUs (Intel Xeon), summing to 5.6 min.", "Our DFT code, r²SCAN+rVV10 single point, 8 runs (spin-polarised): from 19 s (24 atoms, 20 k-points, light settings) to 78 s (12 atoms, 160 k-points) on 16 vCPUs (Intel Xeon), summing to 5.4 min.", "Our DFT code, r²SCAN+rVV10 relaxation (12 atoms, 4×4×4 k-mesh, spin-polarised, 6 steps): 81 s on 16 vCPUs (AMD EPYC).", "Our DFT code, r²SCAN+rVV10 single point (12 atoms, 36 k-points, light settings): 17 s on 4 vCPUs (Intel Xeon).", "Our DFT code, r²SCAN+rVV10 single point, 4 runs (24 atoms, spin-polarised): from 18 s (18 k-points, light settings) to 63 s (80 k-points) on 16 vCPUs (Intel Xeon), summing to 2.0 min.", "Our DFT code, r²SCAN+rVV10 single point with band energies, 2 runs (24 atoms, 80 k-points, spin-polarised): 78 s (bands at 78 k-points) and 78 s (bands at 18 k-points) on 16 vCPUs (Intel Xeon).", "Together these used 3.4 vCPU-hours."]}}